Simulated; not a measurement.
{"material": "amorphous SiO₂/largely crystalline HfO₂ with an oxide layer of 75% Yb and 25% Ti", "family": "dipole layers between amorphous silica and largely crystalline hafnia", "design": {"dopant": "Ti", "codopant": "Yb", "share": 75}, "added_cations_1e14_per_cm2": {"Ti": 1.81, "Yb": 5.44}, "method": "Learned potentials made this structure. NEP89 quenched the two films, and PET-MAD relaxed them, and then, with every mass set to 25 u, melted the middle of the stack at 5000 K, held it at 3200 K for 4.5 ps, cooled it to 1400 K in 9 ps and then to 100 K, and relaxed it. r²SCAN in VASP at 420 eV (PAW, Γ point, dipole correction) then relaxed it for up to 12 steps, towards 0.12 eV/Å. Atoms tagged 0 stayed where the potentials put them, and those tagged 2 moved as one body. A threshold shift is the vacuum step of a blank, which is the same stack with a layer of HfO₂, less this stack's. The learned potential is poor for open 4f shells, so it melted Lu in place of Yb, and only the DFT relaxation tells the two apart. There Yb is trivalent, with its 4f electrons held in the core, so their levels are left out of the gap. Our DFT code has no PAW file of Eu, Gd or Yb with 4f in the core, so VASP calculated these cells. The undoped ones are our DFT code's.", "check_against_measurements": "This method missed its check: for six elements, differences between mean shifts were 0.32 V off, where 0.25 was allowed and predicting no change gives 0.44. That supports a large change's direction, and not its size. The other quantities are unchecked. Measured with Ti alone, in other stacks: about +0.25 V for 1 nm of its oxide (Maeng et al., Applied Physics Letters 96, 082905, 2010). No measured shift was compared for Yb.", "limits": "There is no silicon channel, gate metal or fixed charge, and the layer was put at the interface by hand. The potentials have no explicit long-range electrostatics. PET-MAD's energies favour large dipoles more than r²SCAN's do, so it probably exaggerates differences between layers. The slab's free faces can set its gap. The melt's height is fixed by an assumed volume for each oxide, which the added thickness mostly repeats.", "note": "This is one small glass. Its step scatters from glass to glass by 0.6 to 1.2 V, depending on the layer, so only the mean of many is a prediction. A state's shares are of its weight inside VASP's PAW spheres, and another division would give other shares.", "zero_of_the_shifts": "The blank only adds HfO₂ to HfO₂, which should shift nothing, yet its vacuum step lies 0.26 ± 0.05 V from that of the stack with no layer, for an unknown cause. So the zero of these shifts is unsure by about that much, and those from the blank were mostly more negative than the measured ones. This layer's mean shift is negative from the blank and positive from the stack with no layer, so the calculation doesn't show which way it moves a threshold.", "threshold_shift_of_all_cells_V": {"mean": -0.137, "standard_error": 0.068, "cells": 126, "mean_from_the_stack_with_no_layer": 0.123}, "r2SCAN": {"vacuum_step_hafnia_less_silica_eV": -2.797, "slab_gap_eV": 2.234, "highest_filled_state_shares": {"O": 0.95, "Si": 0.01, "Hf": 0.0, "Yb": 0.04, "Ti": 0.0}, "lowest_empty_state_shares": {"O": 0.09, "Si": 0.01, "Hf": 0.04, "Yb": 0.01, "Ti": 0.86}, "threshold_shift_V": 1.531, "largest_force_left_eV_per_angstrom": 0.22, "dopants": {"Ti": {"effective_coordination_number": 4.67, "oxygen_bond_angstrom": 1.926, "share_of_its_oxygens_on_Si": 0.3, "share_of_its_oxygens_on_Hf": 0.7}, "Yb": {"effective_coordination_number": 4.92, "oxygen_bond_angstrom": 2.167, "share_of_its_oxygens_on_Si": 0.58, "share_of_its_oxygens_on_Hf": 0.46}}, "Si_O_Si_bridges": 38, "oxygens_on_one_Si": 20, "O_O_bonds": 0}, "structure_from_the_learned_potentials": {"cell_angstrom": [10.5, 10.5, 29.0], "elements": "O O Si O O O O O O Si Si O Si Si Si O O O Si O O O Si O O O Si Si O O Si O O O Si O Si O O Si O O O O O Si O Si O Si Si O O Si Si Si O O O O O Si O O O O Si Si O O O O Hf O O Hf Hf O O Hf O O O Hf O O O O O O O O O Hf O O O Hf Hf O O Hf O Hf O O Hf O Hf O Hf O O O Hf O Hf Hf O O O O O Hf Hf O Hf Hf Hf Hf O O O O O O Hf O O O O Hf O O O O Yb O Yb Ti O O O O O Yb O Yb Yb Yb O Ti O O O", "tags": "011110111000001011111011111000010110111000100010011000110110111011010101211221211111222112112222112221111222212121111222221121121111112211222222111111111111111111111", "positions_angstrom": [[4.499, 5.243, 8.079], [3.666, 3.114, 12.068], [2.509, 6.255, 11.435], [0.268, 5.909, 14.506], [0.634, 9.628, 9.748], [5.368, 9.921, 7.909], [3.655, 6.314, 10.305], [7.678, 3.645, 10.8], [8.098, 6.893, 11.05], [0.792, 3.009, 8.729], [7.914, 2.068, 6.455], [8.447, 5.785, 8.588], [2.76, 0.124, 5.715], [0.438, 2.083, 5.944], [7.738, 7.012, 9.435], [2.792, 8.955, 5.301], [8.159, 9.433, 11.507], [6.113, 6.82, 9.363], [10.248, 7.46, 14.508], [5.622, 10.486, 13.184], [8.195, 8.408, 8.838], [0.823, 3.657, 5.56], [1.945, 9.134, 10.508], [6.089, 0.97, 9.888], [8.098, 1.287, 13.642], [6.652, 8.034, 13.141], [2.207, 3.202, 11.436], [3.788, 9.513, 8.102], [1.086, 4.467, 8.01], [6.609, 2.054, 5.45], [2.963, 7.455, 6.132], [9.808, 3.394, 12.191], [4.731, 3.863, 5.825], [6.844, 5.962, 18.557], [4.951, 5.727, 9.587], [4.02, 1.155, 5.296], [6.766, 4.975, 14.556], [2.58, 6.413, 16.752], [4.468, 8.843, 14.828], [8.201, 5.135, 7.131], [9.337, 1.757, 5.702], [6.716, 5.608, 6.562], [1.742, 4.794, 11.416], [8.079, 3.522, 7.159], [2.84, 0.066, 7.334], [6.01, 0.874, 8.324], [5.45, 4.624, 10.684], [5.057, 2.26, 5.982], [9.622, 5.495, 6.361], [8.035, 7.997, 12.247], [6.531, 4.17, 11.777], [3.342, 8.028, 7.609], [1.396, 0.926, 5.254], [5.08, 5.308, 6.55], [1.706, 0.474, 13.005], [7.059, 2.328, 14.21], [7.493, 1.018, 7.646], [1.89, 2.678, 9.899], [3.011, 6.416, 12.985], [1.676, 6.366, 6.149], [5.283, 4.466, 14.857], [5.931, 9.196, 14.063], [9.874, 3.21, 9.442], [4.261, 6.503, 5.751], [3.32, 9.424, 9.659], [3.719, 4.056, 18.018], [0.707, 5.04, 6.498], [9.13, 2.916, 10.846], [0.707, 1.94, 7.527], [1.482, 2.068, 12.488], [5.08, 1.998, 7.595], [9.347, 7.805, 13.239], [9.028, 4.717, 22.207], [5.657, 9.871, 20.016], [9.032, 1.04, 16.388], [3.776, 2.13, 23.312], [7.276, 2.131, 23.314], [5.975, 2.434, 18.997], [5.525, 6.079, 23.687], [2.256, 5.959, 14.721], [2.034, 9.919, 20.012], [4.458, 7.665, 19.006], [0.586, 4.13, 18.083], [0.837, 7.899, 17.158], [0.272, 8.853, 21.931], [9.029, 3.275, 23.736], [3.776, 8.853, 21.928], [8.227, 4.263, 17.469], [3.543, 1.57, 16.19], [3.78, 6.131, 21.728], [10.288, 9.423, 17.926], [2.598, 4.041, 14.969], [7.27, 8.852, 21.929], [9.021, 9.965, 22.214], [7.274, 6.133, 21.728], [9.022, 0.831, 23.686], [3.777, 1.304, 18.852], [3.757, 9.696, 18.914], [5.524, 9.969, 22.217], [7.281, 3.602, 21.92], [2.025, 3.272, 23.73], [0.29, 0.179, 19.401], [7.006, 0.338, 17.764], [0.303, 5.46, 19.446], [8.996, 4.868, 20.136], [0.276, 6.133, 21.727], [5.529, 4.719, 22.205], [5.525, 0.834, 23.693], [0.273, 7.376, 23.317], [8.901, 10.14, 20.09], [3.775, 7.377, 23.317], [4.733, 10.055, 17.121], [9.02, 8.521, 23.741], [5.403, 4.545, 20.133], [9.605, 2.712, 17.305], [2.306, 4.676, 20.051], [8.349, 9.697, 16.609], [0.274, 2.13, 23.31], [2.024, 6.077, 23.683], [3.778, 3.601, 21.918], [2.024, 0.83, 23.684], [0.272, 0.882, 21.727], [7.642, 8.162, 17.909], [7.335, 4.11, 19.267], [7.271, 7.377, 23.318], [6.879, 5.264, 12.932], [3.986, 3.121, 19.74], [2.024, 9.964, 22.212], [7.325, 0.833, 19.632], [3.294, 6.063, 18.607], [1.664, 7.587, 11.03], [0.701, 1.633, 18.232], [0.244, 2.966, 15.719], [1.597, 7.047, 19.012], [3.782, 0.882, 21.729], [2.024, 8.52, 23.739], [5.31, 1.446, 17.195], [2.429, 9.298, 17.229], [7.272, 0.883, 21.73], [0.276, 3.602, 21.916], [5.521, 8.524, 23.746], [2.028, 4.716, 22.205], [9.025, 6.079, 23.685], [5.527, 3.277, 23.731], [7.368, 6.118, 15.551], [2.883, 0.528, 14.153], [6.94, 0.708, 11.734], [7.009, 9.463, 15.259], [2.068, 3.049, 16.803], [3.387, 10.022, 15.692], [7.821, 3.66, 14.737], [9.87, 6.516, 17.95], [9.455, 7.922, 15.902], [2.209, 10.004, 11.856], [6.192, 2.791, 12.796], [4.099, 2.756, 14.078], [5.975, 1.872, 15.32], [10.058, 2.18, 13.852], [9.168, 10.02, 9.652], [6.536, 7.746, 19.68], [8.579, 2.318, 19.237], [8.102, 6.405, 17.208], [8.841, 1.32, 10.773], [0.309, 0.212, 13.712], [1.237, 8.075, 15.042]]}, "structure_after_r2SCAN": {"cell_angstrom": [10.5, 10.5, 29.0], "elements": "O O Si O O O O O O Si Si O Si Si Si O O O Si O O O Si O O O Si Si O O Si O O O Si O Si O O Si O O O O O Si O Si O Si Si O O Si Si Si O O O O O Si O O O O Si Si O O O O Hf O O Hf Hf O O Hf O O O Hf O O O O O O O O O Hf O O O Hf Hf O O Hf O Hf O O Hf O Hf O Hf O O O Hf O Hf Hf O O O O O Hf Hf O Hf Hf Hf Hf O O O O O O Hf O O O O Hf O O O O Yb O Yb Ti O O O O O Yb O Yb Yb Yb O Ti O O O", "tags": "011110111000001011111011111000010110111000100010011000110110111011010101211221211111222112112222112221111222212121111222221121121111112211222222111111111111111111111", "positions_angstrom": [[4.499, 5.243, 8.079], [3.654, 3.239, 11.988], [2.45, 6.344, 11.302], [0.175, 6.089, 14.423], [0.566, 9.671, 9.536], [5.368, 9.921, 7.909], [3.682, 6.418, 10.28], [7.634, 3.497, 10.801], [8.099, 6.956, 10.951], [0.792, 3.009, 8.729], [7.914, 2.068, 6.455], [8.447, 5.785, 8.588], [2.76, 0.124, 5.715], [0.438, 2.083, 5.944], [7.741, 7.065, 9.341], [2.792, 8.955, 5.301], [8.081, 9.522, 11.326], [6.112, 6.91, 9.279], [10.203, 7.652, 14.349], [5.645, 10.566, 13.042], [8.219, 8.442, 8.716], [0.823, 3.657, 5.56], [1.83, 9.185, 10.379], [6.13, 1.01, 9.873], [8.097, 1.467, 13.575], [6.65, 8.096, 13.022], [2.194, 3.281, 11.362], [3.788, 9.513, 8.102], [1.086, 4.467, 8.01], [6.609, 2.054, 5.45], [2.963, 7.455, 6.132], [9.824, 3.572, 12.126], [4.731, 3.863, 5.825], [6.772, 6.303, 18.351], [4.955, 5.818, 9.532], [4.02, 1.155, 5.296], [6.754, 5.161, 14.426], [2.536, 6.667, 16.58], [4.508, 8.921, 14.725], [8.201, 5.135, 7.131], [9.337, 1.757, 5.702], [6.716, 5.608, 6.562], [1.726, 4.863, 11.286], [8.079, 3.522, 7.159], [2.84, 0.066, 7.334], [6.01, 0.874, 8.324], [5.489, 4.698, 10.588], [5.057, 2.26, 5.982], [9.622, 5.495, 6.361], [8.011, 8.103, 12.089], [6.524, 4.224, 11.693], [3.342, 8.028, 7.609], [1.396, 0.926, 5.254], [5.08, 5.308, 6.55], [1.677, 0.558, 12.936], [7.05, 2.499, 14.142], [7.493, 1.018, 7.646], [1.892, 2.665, 9.874], [2.897, 6.555, 12.865], [1.676, 6.366, 6.149], [5.271, 4.678, 14.764], [5.946, 9.28, 13.918], [9.859, 3.245, 9.402], [4.261, 6.503, 5.751], [3.272, 9.472, 9.652], [3.615, 4.334, 17.838], [0.707, 5.04, 6.498], [9.17, 2.954, 10.823], [0.707, 1.94, 7.527], [1.47, 2.155, 12.43], [5.08, 1.998, 7.595], [9.337, 7.992, 13.067], [8.939, 5.085, 21.95], [5.566, 10.232, 19.794], [8.948, 1.365, 16.222], [3.688, 2.498, 23.056], [7.188, 2.499, 23.058], [5.892, 2.742, 18.795], [5.437, 6.447, 23.431], [2.166, 6.12, 14.589], [1.941, 10.255, 19.796], [4.385, 7.985, 18.805], [0.507, 4.397, 17.899], [0.807, 8.158, 16.952], [0.184, 9.221, 21.674], [8.94, 3.643, 23.48], [3.687, 9.22, 21.671], [8.181, 4.635, 17.278], [3.489, 1.79, 15.978], [3.692, 6.499, 21.472], [10.25, 9.705, 17.689], [2.565, 4.232, 14.85], [7.182, 9.219, 21.673], [8.932, 10.333, 21.957], [7.186, 6.501, 21.472], [8.933, 1.199, 23.43], [3.678, 1.611, 18.625], [3.659, 9.968, 18.709], [5.435, 10.337, 21.96], [7.192, 3.97, 21.664], [1.937, 3.64, 23.474], [0.2, 0.461, 19.146], [6.957, 0.616, 17.56], [0.242, 5.75, 19.215], [8.911, 5.211, 19.912], [0.188, 6.501, 21.471], [5.44, 5.087, 21.949], [5.436, 1.202, 23.437], [0.184, 7.744, 23.06], [8.821, 10.486, 19.859], [3.686, 7.745, 23.06], [4.692, 10.287, 16.973], [8.932, 8.889, 23.485], [5.315, 4.873, 19.895], [9.52, 3.051, 17.088], [2.217, 4.996, 19.844], [8.34, 9.985, 16.418], [0.186, 2.497, 23.054], [1.935, 6.445, 23.427], [3.69, 3.969, 21.662], [1.936, 1.198, 23.427], [0.184, 1.25, 21.471], [7.631, 8.491, 17.713], [7.259, 4.452, 19.035], [7.182, 7.744, 23.061], [6.909, 5.353, 12.801], [3.929, 3.413, 19.528], [1.935, 10.332, 21.955], [7.25, 1.175, 19.39], [3.247, 6.356, 18.412], [1.565, 7.626, 10.853], [0.599, 1.914, 18.0], [0.215, 3.233, 15.562], [1.555, 7.329, 18.811], [3.693, 1.25, 21.473], [1.935, 8.888, 23.483], [5.222, 1.68, 17.032], [2.39, 9.532, 17.061], [7.183, 1.25, 21.474], [0.188, 3.97, 21.66], [5.433, 8.892, 23.489], [1.939, 5.084, 21.949], [8.936, 6.447, 23.429], [5.438, 3.645, 23.475], [7.345, 6.374, 15.342], [2.995, 0.588, 13.926], [7.019, 0.853, 11.682], [7.029, 9.62, 15.092], [2.017, 3.235, 16.668], [3.406, 10.156, 15.492], [7.794, 3.839, 14.689], [9.838, 6.815, 17.755], [9.419, 8.178, 15.728], [1.941, 10.037, 11.764], [6.132, 2.925, 12.774], [4.089, 2.96, 13.987], [5.942, 2.041, 15.218], [10.065, 2.322, 13.759], [9.107, 10.135, 9.446], [6.48, 8.104, 19.414], [8.479, 2.676, 19.01], [8.073, 6.715, 16.989], [9.02, 1.337, 10.842], [0.379, 0.378, 13.846], [1.209, 8.241, 14.871]]}, "run_times": ["melt and quench of 2 cells with the learned potential PET-MAD, 64 runs (165 atoms): 2,220 to 6,643 s each on 4 vCPUs (AMD EPYC, Intel Xeon).", "r²SCAN relaxation in VASP, 127 runs (165 atoms): 1,233 to 15,288 s each on 16 vCPUs (AMD EPYC, Intel Xeon).", "HSE06 single point in VASP, 4 runs (165 atoms): 1,239 to 1,842 s each on 16 vCPUs (AMD EPYC, Intel Xeon)."]}